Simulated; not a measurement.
{"formula": "Ti4SnO10", "space_group": "P-1", "property": "phonon spectrum", "method": {"name": "harmonic phonons by finite displacements in r²SCAN", "program": "Our DFT code for the forces and phonopy 4.13 for the dynamical matrices, with our own scripts for the force constants, their interpolation and the sums", "known_error": "In our tests of r²SCAN, 11 of 136 crystals with a measured structure had an imaginary mode, and in 7 crystals whose lowest mode was at 20i to 73i cm⁻¹, VASP's lay within 9 cm⁻¹ of it. Those tests had phonopy's usual interpolation, and not this one, which hasn't been tested against measurement. It's least sure for the softest sound waves, which it can make too stiff or too soft, above all in layers, chains or molecules."}, "notes": ["The force constants are from frozen waves at 8 distinct wavevectors, on a superlattice that is at least 9 Å across.", "The LO–TO splitting is from Born charges and ε∞ found by perturbation theory in our DFT code with r²SCAN.", "The optical frequencies at Γ are without the shift of the longitudinal modes.", "The zone's boundary is listed only where a wave doubles the cell.", "A negative frequency is an imaginary one.", "Wavevectors q are in the reciprocal axes of the conventional cell.", "The values leave out spin–orbit coupling.", "The remaining notes are on the crystal's structure and ground state.", "The gap in r²SCAN is typically 20 to 30% too narrow, by our tests."], "caution": "Some of these results are doubtful; see the notes after them.", "structure": {"cell": {"a": 4.641, "b": 5.525, "c": 12.885, "alpha": 101.91, "beta": 90.05, "gamma": 90.03}, "sites": [["Ti", "1a", 0, 0, 0], ["Ti", "1e", 0.5, 0.5, 0], ["Ti", "2i", 0.0006, 0.5774, 0.4009], ["Ti", "2i", 0.4835, 0.9136, 0.5986], ["Ti", "2i", 0.4972, 0.2968, 0.1996], ["Sn", "2i", 0.0023, 0.7988, 0.2011], ["O", "2i", 0.1949, 0.3458, 0.4625], ["O", "2i", 0.1959, 0.1449, 0.6542], ["O", "2i", 0.2004, 0.5324, 0.265], ["O", "2i", 0.1998, 0.7443, 0.0555], ["O", "2i", 0.1988, 0.9362, 0.8642], ["O", "2i", 0.3018, 0.2481, 0.0624], ["O", "2i", 0.2985, 0.6488, 0.6614], ["O", "2i", 0.3084, 0.8442, 0.4604], ["O", "2i", 0.3179, 0.0449, 0.2625], ["O", "2i", 0.3171, 0.4443, 0.8607]], "relaxed_in": "r²SCAN", "starting_structure": "a calculated one from the Materials Project"}, "values": {"has_imaginary_modes": true, "most_imaginary_frequency_cm-1": -97, "most_imaginary_at": "Γ", "highest_frequency_cm-1": 814, "optical_frequencies_at_gamma_cm-1": [-97, -49, 61, 62, 68, 96, 110, 124, 129, 132, 142, 150, 153, 170, 174, 180, 187, 192, 214, 221, 228, 239, 240, 245, 252, 255, 264, 269, 274, 278, 289, 302, 305, 308, 314, 321, 329, 330, 335, 356, 360, 371, 373, 388, 392, 400, 400, 410, 413, 426, 429, 438, 440, 440, 446, 462, 466, 469, 471, 471, 476, 478, 481, 487, 494, 494, 507, 520, 536, 537, 540, 581, 584, 592, 602, 609, 639, 640, 684, 684, 698, 700, 745, 755, 772, 779, 802], "highest_longitudinal_frequency_at_gamma_cm-1": 808, "frequencies_at_zone_boundary_cm-1": {"q = (0, 0, 1/2)": [-96, -4, 54, 56, 66, 67, 78, 82, 94, 105, 120, 125, 135, 152, 154, 161, 164, 174, 186, 190, 202, 211, 221, 224, 231, 243, 249, 254, 260, 267, 269, 282, 285, 301, 304, 315, 328, 337, 340, 343, 346, 351, 359, 363, 369, 370, 381, 404, 414, 416, 416, 420, 425, 426, 432, 440, 440, 451, 465, 467, 468, 472, 474, 475, 476, 486, 497, 501, 503, 526, 528, 536, 543, 579, 585, 597, 599, 606, 637, 643, 671, 679, 711, 711, 737, 752, 762, 773, 795, 796], "q = (1/2, 1/2, 0)": [-92, -30, 55, 61, 67, 99, 103, 108, 123, 124, 146, 148, 165, 170, 170, 177, 184, 198, 208, 221, 229, 238, 238, 249, 254, 258, 261, 267, 269, 279, 286, 290, 296, 302, 302, 310, 310, 312, 316, 321, 322, 326, 336, 343, 344, 353, 353, 365, 373, 377, 382, 391, 415, 421, 428, 430, 437, 446, 448, 449, 454, 468, 474, 476, 480, 488, 490, 509, 515, 518, 528, 539, 540, 544, 557, 560, 580, 597, 618, 639, 665, 674, 702, 725, 726, 756, 768, 774, 776, 779], "q = (1/2, 1/2, 1/2)": [-92, -39, 53, 56, 62, 94, 106, 114, 118, 121, 127, 137, 149, 156, 158, 169, 221, 222, 225, 225, 227, 236, 241, 248, 251, 258, 258, 270, 274, 281, 285, 286, 286, 293, 296, 305, 308, 311, 312, 314, 318, 323, 337, 344, 346, 356, 368, 374, 376, 386, 391, 392, 404, 415, 433, 435, 440, 443, 448, 449, 467, 468, 468, 474, 478, 483, 491, 507, 514, 523, 526, 533, 534, 548, 554, 564, 587, 590, 619, 635, 677, 690, 695, 695, 743, 763, 764, 772, 777, 779], "q = (1/2, 0, 1/2)": [-75, -47, 69, 92, 107, 111, 114, 123, 133, 135, 162, 180, 191, 193, 199, 203, 207, 212, 218, 227, 230, 234, 247, 252, 262, 262, 267, 268, 272, 279, 280, 284, 286, 292, 297, 300, 307, 312, 317, 323, 326, 335, 339, 362, 362, 369, 370, 382, 386, 388, 394, 402, 404, 421, 424, 430, 438, 448, 456, 456, 463, 464, 467, 470, 473, 480, 481, 493, 493, 505, 514, 516, 527, 537, 544, 554, 572, 583, 610, 614, 705, 710, 718, 727, 736, 754, 776, 782, 792, 793], "q = (1/2, 0, 0)": [-72, -57, 86, 94, 99, 103, 116, 126, 127, 132, 174, 182, 187, 188, 192, 200, 210, 218, 225, 230, 230, 233, 244, 249, 261, 264, 266, 272, 276, 282, 282, 284, 286, 290, 294, 301, 307, 311, 311, 317, 320, 336, 338, 346, 363, 373, 376, 376, 386, 391, 400, 411, 414, 424, 428, 439, 441, 442, 445, 450, 455, 464, 466, 468, 471, 482, 486, 490, 501, 504, 509, 511, 538, 540, 543, 548, 571, 583, 609, 616, 708, 709, 718, 720, 750, 759, 762, 766, 800, 800], "q = (0, 1/2, 0)": [-67, -47, 72, 86, 108, 112, 121, 125, 133, 134, 164, 181, 191, 193, 204, 205, 210, 217, 220, 226, 235, 241, 250, 255, 260, 266, 278, 282, 287, 290, 291, 295, 297, 299, 300, 305, 310, 312, 322, 330, 334, 341, 350, 357, 374, 374, 382, 386, 387, 389, 389, 392, 400, 402, 405, 412, 416, 434, 445, 456, 462, 468, 473, 480, 487, 489, 490, 507, 508, 517, 519, 522, 557, 566, 576, 583, 595, 597, 614, 626, 697, 698, 720, 723, 739, 751, 784, 786, 789, 790], "q = (0, 1/2, 1/2)": [-67, -54, 86, 92, 103, 108, 112, 122, 127, 135, 179, 182, 188, 190, 197, 199, 203, 213, 219, 241, 242, 251, 252, 257, 262, 266, 270, 270, 277, 282, 285, 292, 298, 307, 308, 314, 317, 318, 324, 326, 333, 336, 339, 357, 372, 373, 377, 383, 383, 394, 394, 396, 401, 404, 405, 414, 418, 436, 445, 460, 465, 467, 471, 478, 484, 489, 492, 499, 517, 519, 520, 523, 550, 561, 580, 589, 592, 595, 612, 630, 705, 706, 709, 711, 750, 758, 767, 773, 798, 799]}, "dispersion_cm-1": {"(ζ, 0, 0)": {"ζ = 0": [-89, -18, 0, 0, 0, 62, 64, 96, 110, 110, 125, 129, 138, 142, 153, 154, 170, 180, 187, 191, 203, 221, 223, 239, 240, 245, 252, 255, 264, 269, 274, 278, 283, 302, 305, 308, 314, 320, 329, 330, 335, 353, 360, 370, 373, 388, 392, 399, 400, 406, 412, 413, 426, 436, 438, 440, 441, 446, 462, 466, 469, 471, 471, 476, 478, 487, 489, 494, 507, 520, 533, 536, 540, 581, 584, 592, 602, 609, 628, 639, 681, 684, 698, 700, 745, 755, 772, 775, 797, 802], "ζ = 1/4*": [-63, -34, 72, 83, 92, 97, 103, 114, 123, 126, 137, 141, 159, 172, 176, 192, 196, 197, 200, 201, 218, 223, 234, 238, 249, 250, 259, 266, 272, 274, 278, 284, 291, 294, 296, 302, 304, 308, 321, 325, 332, 342, 346, 370, 373, 380, 389, 394, 399, 403, 406, 416, 418, 420, 428, 435, 439, 445, 449, 456, 465, 467, 468, 472, 476, 486, 492, 495, 498, 508, 523, 537, 540, 545, 562, 568, 577, 606, 612, 629, 689, 706, 709, 713, 736, 754, 771, 777, 798, 802], "ζ = 1/2": [-72, -57, 86, 94, 99, 103, 116, 126, 127, 132, 174, 182, 187, 188, 192, 200, 210, 218, 225, 230, 230, 233, 244, 249, 261, 264, 266, 272, 276, 282, 282, 284, 286, 290, 294, 301, 307, 311, 311, 317, 320, 336, 338, 346, 363, 373, 376, 376, 386, 391, 400, 411, 414, 424, 428, 439, 441, 442, 445, 450, 455, 464, 466, 468, 471, 482, 486, 490, 501, 504, 509, 511, 538, 540, 543, 548, 571, 583, 609, 616, 708, 709, 718, 720, 750, 759, 762, 766, 800, 800]}, "(0, ζ, 0)": {"ζ = 0": [-74, -47, 0, 0, 0, 62, 66, 96, 106, 110, 124, 129, 132, 142, 152, 153, 170, 180, 184, 187, 208, 221, 225, 229, 239, 241, 252, 255, 264, 269, 274, 278, 288, 302, 305, 308, 314, 321, 329, 330, 335, 355, 358, 366, 373, 388, 392, 399, 400, 409, 413, 419, 426, 435, 438, 440, 442, 446, 462, 469, 471, 471, 472, 478, 481, 487, 493, 494, 497, 520, 524, 536, 539, 581, 584, 592, 599, 609, 634, 639, 682, 684, 698, 700, 745, 755, 772, 779, 789, 802], "ζ = 1/4*": [-61, -49, 66, 80, 82, 91, 109, 112, 118, 126, 135, 141, 161, 168, 170, 181, 189, 191, 204, 213, 224, 229, 236, 246, 252, 255, 265, 267, 273, 278, 289, 294, 297, 304, 306, 310, 312, 317, 321, 326, 330, 343, 352, 363, 370, 377, 387, 393, 397, 402, 404, 409, 411, 416, 423, 427, 435, 445, 450, 458, 464, 469, 476, 480, 486, 487, 490, 496, 507, 515, 524, 528, 544, 573, 582, 587, 600, 606, 625, 629, 689, 693, 704, 712, 737, 766, 768, 782, 788, 801], "ζ = 1/2": [-67, -47, 72, 86, 108, 112, 121, 125, 133, 134, 164, 181, 191, 193, 204, 205, 210, 217, 220, 226, 235, 241, 250, 255, 260, 266, 278, 282, 287, 290, 291, 295, 297, 299, 300, 305, 310, 312, 322, 330, 334, 341, 350, 357, 374, 374, 382, 386, 387, 389, 389, 392, 400, 402, 405, 412, 416, 434, 445, 456, 462, 468, 473, 480, 487, 489, 490, 507, 508, 517, 519, 522, 557, 566, 576, 583, 595, 597, 614, 626, 697, 698, 720, 723, 739, 751, 784, 786, 789, 790]}, "(0, 0, ζ)": {"ζ = 0": [-97, 0, 0, 0, 53, 62, 64, 96, 110, 110, 124, 129, 135, 142, 153, 162, 170, 180, 184, 187, 207, 218, 221, 238, 239, 241, 250, 255, 264, 269, 274, 278, 289, 302, 305, 308, 312, 320, 329, 330, 335, 356, 359, 369, 373, 388, 392, 399, 400, 406, 413, 426, 426, 438, 440, 440, 445, 458, 462, 468, 469, 471, 473, 478, 478, 487, 493, 494, 505, 520, 535, 536, 538, 581, 584, 592, 599, 609, 639, 639, 683, 684, 698, 699, 745, 753, 771, 772, 781, 802], "ζ = 1/4*": [-96, 25, 30, 47, 58, 64, 72, 86, 93, 108, 117, 130, 143, 146, 154, 164, 168, 174, 190, 194, 205, 208, 221, 229, 234, 238, 243, 255, 267, 272, 275, 281, 286, 302, 303, 312, 315, 327, 334, 339, 342, 353, 357, 367, 371, 378, 386, 401, 408, 414, 416, 423, 428, 431, 433, 436, 449, 452, 464, 467, 469, 472, 473, 476, 478, 486, 496, 498, 504, 522, 531, 537, 540, 580, 585, 594, 600, 607, 637, 641, 675, 683, 701, 709, 740, 757, 761, 774, 787, 800], "ζ = 1/2": [-96, -4, 54, 56, 66, 67, 78, 82, 94, 105, 120, 125, 135, 152, 154, 161, 164, 174, 186, 190, 202, 211, 221, 224, 231, 243, 249, 254, 260, 267, 269, 282, 285, 301, 304, 315, 328, 337, 340, 343, 346, 351, 359, 363, 369, 370, 381, 404, 414, 416, 416, 420, 425, 426, 432, 440, 440, 451, 465, 467, 468, 472, 474, 475, 476, 486, 497, 501, 503, 526, 528, 536, 543, 579, 585, 597, 599, 606, 637, 643, 671, 679, 711, 711, 737, 752, 762, 773, 795, 796]}}, "density_of_states": {"bin_width_cm-1": 50, "percent_of_modes": [0, 4, 7, 6, 9, 11, 9, 9, 9, 10, 7, 4, 3, 2, 4, 5, 0], "percent_imaginary": 2.0}, "mean_frequency_cm-1": null, "zero_point_energy_meV_per_atom": null, "vibrational_entropy_J_per_K_mol_atoms": null, "isochoric_heat_capacity_J_per_K_mol_atoms": null}, "ground_state": {"method": "r²SCAN", "program": "our DFT code", "energy_above_hull_meV_per_atom": 30, "magnetic_order": "none"}, "notes_on_the_results": {"notes": ["For the interpolation, each force constant, apart from the dipoles' part, which is summed by Ewald's method, is shared among its pair's periodic images, with weights that fall as the seventh power of their distance, and the shares are then adjusted to meet Born and Huang's conditions of rotational invariance and zero stress. That leaves the modes at the superlattice's own wavevectors as they were calculated.", "There are imaginary modes at 8 of the 8 wavevectors that were calculated. The lowest calculated mode is 97i cm⁻¹ at Γ. It has 87% of its kinetic energy on Ti. Ti moves furthest. So the crystal would distort at 0 K, unless zero-point motion prevents it. Heat can make such a structure stable, which harmonic phonons can't show.", "The sums over the modes don't count as values, since they need every mode to be real. With every imaginary mode, which is 2.0% of all, taken as a real one of the same size, the sums over the zone give a mean frequency of 380 cm⁻¹, a zero-point energy of 70.7 meV per atom, and at 298 K an entropy of 17.6 and a heat capacity of 18.6 J/(K·mol of atoms). The lowest gap in the spectrum runs from 643 to 665 cm⁻¹.", "The dispersion's lines are in the reciprocal axes of the conventional cell, and run from Γ up to the wave that doubles the primitive cell. A point with * is interpolated, which is least sure for the lowest branches, and can make a real mode imaginary, or an imaginary one real. At ζ = 0 the longitudinal modes have their shift for that direction. On a superlattice under 10 Å across, a low mode with * can be off by half or more, as one was in our test of HfVGe."]}, "run_times": {"this_property": ["Our DFT code, r²SCAN single point, 425 runs: from 15 s (30 atoms, 96 k-points) to 1.9 min (60 atoms, 48 k-points) on 16 vCPUs, summing to 6.4 h.", "Our DFT code, r²SCAN DFPT permittivity and Born charges with their ground state (30 atoms, 48 k-points, further k-points of its own for the field's response): 31 s on 16 vCPUs (AMD EPYC).", "phonopy, phonon spectrum and thermal properties from given force constants (30 atoms): 13 s on 4 vCPUs (AMD EPYC).", "phonopy, phonon spectrum and thermal properties from given force constants (30 atoms): 3.5 min on 1 vCPU (Intel Xeon).", "phonopy, phonon density of states from given force constants (30 atoms): 61 s on 1 vCPU (Intel Xeon).", "phonopy, phonon dispersion from given force constants (30 atoms): 2 s on 1 vCPU (Intel Xeon).", "Together these used 102 vCPU-hours."]}}